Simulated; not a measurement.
{"series": "dissociative adsorption, as the face changes (reaction: SiHCl₃(g) → SiCl₃* + H*; crystal: 4H-SiC; cover of the other sites: H; site: an atom of a step's edge and the lower terrace's nearest)", "what_changes": "the face", "about": "These values are gathered from the members' own records, and the series may have further members that aren't given here. A pair of members is compared in the methods that have both. The methods disagree on it if two put it in opposite orders, each by more than any stated margin, and it's otherwise too close to tell if one is within that margin. Signs are counted likewise. A percentage is null where the mean size is within the margin. Agreement between methods doesn't show that they're right.", "quantities": [{"quantity": "the adsorption energy, in eV", "methods_and_checks": ["Plane-wave PAW DFT on slabs in the DFT code, with no zero-point terms. A learned potential proposed the structures, r²SCAN+rVV10 converged them, and any other method is a single point on those. This sort of step missed our check against measurements. Against 3 measured activation energies of hydrides' and HCl's sticking on Si(001) and Ge(001), with zero-point terms added and the lowest of our mechanisms for each, r²SCAN+rVV10 was off by 0.33 eV on average (98% of their mean size), and too low in each. On the same structures the error was 0.26 eV (77%) in HSE06-D3(BJ), 0.21 eV (62%) in rev-vdW-DF2, 0.19 eV (57%) in RPBE. An apparent activation energy of sticking is only a rough measure of the saddle's energy from the gas. RPBE has no dispersion term, so can put a state that dispersion binds, as it does a large adsorbed molecule, far too high. The methods' agreement is therefore also counted without it."], "members": [{"member": "(000-1) with bilayer steps, at an atom of a step's edge and the lower terrace's nearest (bare Si and bare C)", "note": "Its reaction energy is for the product in which SiCl₃ goes to the Si atom and H to the C atom, and its other values are for a path on which SiCl₃ goes to the C atom and H to the Si atom.", "r²SCAN+rVV10": -0.48, "HSE06-D3(BJ)": -0.71, "rev-vdW-DF2": -0.46, "RPBE": 0.21}, {"member": "(0001) with bilayer steps, at an atom of a step's edge and the lower terrace's nearest (bare C and bare Si)", "r²SCAN+rVV10": -0.38, "HSE06-D3(BJ)": -0.58, "rev-vdW-DF2": -0.4, "RPBE": 0.21}], "agreement": {"margin": 0.03, "all methods but RPBE": {"on_each_member's_sign": {"agree": 2, "disagree": 0}, "on_each_pair's_order": {"agree": 1, "disagree": 0}}, "all methods": {"on_each_member's_sign": {"agree": 0, "disagree": 2}, "on_each_pair's_order": {"agree": 0, "disagree": 0, "too_close_to_tell": 1}}, "HSE06-D3(BJ) against r²SCAN+rVV10": {"on_each_member's_sign": {"agree": 2, "disagree": 0}, "on_each_pair's_order": {"agree": 1, "disagree": 0}, "mean_difference": -0.215, "mean_absolute_difference_as_percent_of_the_mean_size": 50.0, "mean_absolute_difference_in_changes_between_members_as_percent_of_their_mean_size": 30.0}, "rev-vdW-DF2 against r²SCAN+rVV10": {"on_each_member's_sign": {"agree": 2, "disagree": 0}, "on_each_pair's_order": {"agree": 1, "disagree": 0}, "mean_difference": 0.0, "mean_absolute_difference_as_percent_of_the_mean_size": 4.7, "mean_absolute_difference_in_changes_between_members_as_percent_of_their_mean_size": 40.0}, "RPBE against r²SCAN+rVV10": {"on_each_member's_sign": {"agree": 0, "disagree": 2}, "on_each_pair's_order": {"agree": 0, "disagree": 0, "too_close_to_tell": 1}, "mean_difference": 0.64, "mean_absolute_difference_as_percent_of_the_mean_size": 148.8, "mean_absolute_difference_in_changes_between_members_as_percent_of_their_mean_size": 100.0}}}, {"quantity": "the reaction energy, in eV", "methods_and_checks": ["Plane-wave PAW DFT on slabs in the DFT code, with no zero-point terms. A learned potential proposed the structures, r²SCAN+rVV10 converged them, and any other method is a single point on those. This sort of step missed our check against measurements. Against 3 measured activation energies of hydrides' and HCl's sticking on Si(001) and Ge(001), with zero-point terms added and the lowest of our mechanisms for each, r²SCAN+rVV10 was off by 0.33 eV on average (98% of their mean size), and too low in each. On the same structures the error was 0.26 eV (77%) in HSE06-D3(BJ), 0.21 eV (62%) in rev-vdW-DF2, 0.19 eV (57%) in RPBE. An apparent activation energy of sticking is only a rough measure of the saddle's energy from the gas. RPBE has no dispersion term, so can put a state that dispersion binds, as it does a large adsorbed molecule, far too high. The methods' agreement is therefore also counted without it."], "members": [{"member": "(000-1) with bilayer steps, at an atom of a step's edge and the lower terrace's nearest (bare Si and bare C)", "note": "Its reaction energy is for the product in which SiCl₃ goes to the Si atom and H to the C atom, and its other values are for a path on which SiCl₃ goes to the C atom and H to the Si atom.", "r²SCAN+rVV10": -3.47, "HSE06-D3(BJ)": -3.99, "rev-vdW-DF2": -3.49, "RPBE": -2.52}, {"member": "(0001) with bilayer steps, at an atom of a step's edge and the lower terrace's nearest (bare C and bare Si)", "r²SCAN+rVV10": -2.73, "HSE06-D3(BJ)": -3.24, "rev-vdW-DF2": -2.76, "RPBE": -1.61}], "agreement": {"margin": 0.03, "all methods but RPBE": {"on_each_member's_sign": {"agree": 2, "disagree": 0}, "on_each_pair's_order": {"agree": 1, "disagree": 0}}, "all methods": {"on_each_member's_sign": {"agree": 2, "disagree": 0}, "on_each_pair's_order": {"agree": 1, "disagree": 0}}, "HSE06-D3(BJ) against r²SCAN+rVV10": {"on_each_member's_sign": {"agree": 2, "disagree": 0}, "on_each_pair's_order": {"agree": 1, "disagree": 0}, "mean_difference": -0.515, "mean_absolute_difference_as_percent_of_the_mean_size": 16.6, "mean_absolute_difference_in_changes_between_members_as_percent_of_their_mean_size": 1.4}, "rev-vdW-DF2 against r²SCAN+rVV10": {"on_each_member's_sign": {"agree": 2, "disagree": 0}, "on_each_pair's_order": {"agree": 1, "disagree": 0}, "mean_difference": -0.025, "mean_absolute_difference_as_percent_of_the_mean_size": 0.8, "mean_absolute_difference_in_changes_between_members_as_percent_of_their_mean_size": 1.4}, "RPBE against r²SCAN+rVV10": {"on_each_member's_sign": {"agree": 2, "disagree": 0}, "on_each_pair's_order": {"agree": 1, "disagree": 0}, "mean_difference": 1.04, "mean_absolute_difference_as_percent_of_the_mean_size": 33.4, "mean_absolute_difference_in_changes_between_members_as_percent_of_their_mean_size": 23.0}}}]}